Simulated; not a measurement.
{"material": "amorphous SiO₂/largely crystalline HfO₂ with an oxide layer of 75% Sn and 25% Ca", "family": "dipole layers between amorphous silica and largely crystalline hafnia", "design": {"dopant": "Ca", "codopant": "Sn", "share": 75}, "added_cations_1e14_per_cm2": {"Ca": 1.81, "Sn": 5.44}, "method": "Learned potentials made this structure. NEP89 quenched the two films, and PET-MAD relaxed them, and then, with every mass set to 25 u, melted the middle of the stack at 5000 K, held it at 3200 K for 4.5 ps, cooled it to 1400 K in 9 ps and then to 100 K, and relaxed it. r²SCAN at 500 eV (PAW, Γ point, dipole correction) then relaxed it for up to 12 steps, towards 0.12 eV/Å. Atoms tagged 0 stayed where the potentials put them, and those tagged 2 moved as one body. The undoped stacks' and crystalline oxides' values were calculated beforehand in the DFT code, with the same PAW files. A threshold shift is the vacuum step of a blank, which is the same stack with a layer of HfO₂, less this stack's.", "check_against_measurements": "This method missed its check: for six elements, differences between mean shifts were 0.32 V off, where 0.25 was allowed and predicting no change gives 0.44. That supports a large change's direction, and not its size. The other quantities are unchecked. No measured shift was compared for Ca. No measured shift was compared for Sn.", "limits": "There is no silicon channel, gate metal or fixed charge, and the layer was put at the interface by hand. The potentials have no explicit long-range electrostatics. PET-MAD's energies favour large dipoles more than r²SCAN's do, so it probably exaggerates differences between layers. The slab's free faces can set its gap. The melt's height is fixed by an assumed volume for each oxide, which the added thickness mostly repeats.", "note": "This is one small glass. Its step scatters from glass to glass by 0.6 to 1.2 V, depending on the layer, so only the mean of many is a prediction. A state's shares are as the DFT code divides it among the atoms, and another division would give other shares.", "zero_of_the_shifts": "The blank only adds HfO₂ to HfO₂, which should shift nothing, yet its vacuum step lies 0.26 ± 0.05 V from that of the stack with no layer, for an unknown cause. So the zero of these shifts is unsure by about that much, and those from the blank were mostly more negative than the measured ones. This layer's mean shift is negative from the blank and positive from the stack with no layer, so the calculation doesn't show which way it moves a threshold.", "threshold_shift_of_all_cells_V": {"mean": -0.205, "standard_error": 0.081, "cells": 120, "mean_from_the_stack_with_no_layer": 0.043}, "r2SCAN": {"vacuum_step_hafnia_less_silica_eV": -0.997, "slab_gap_eV": 2.859, "highest_filled_state_shares": {"O": 0.96, "Si": 0.0, "Hf": 0.04, "Sn": 0.0, "Ca": 0.0}, "lowest_empty_state_shares": {"O": 0.56, "Si": 0.02, "Hf": 0.09, "Sn": 0.33, "Ca": 0.01}, "threshold_shift_V": -0.844, "largest_force_left_eV_per_angstrom": 0.028, "dopants": {"Ca": {"effective_coordination_number": 4.89, "oxygen_bond_angstrom": 2.376, "share_of_its_oxygens_on_Si": 0.64, "share_of_its_oxygens_on_Hf": 0.55}, "Sn": {"effective_coordination_number": 4.87, "oxygen_bond_angstrom": 2.016, "share_of_its_oxygens_on_Si": 0.48, "share_of_its_oxygens_on_Hf": 0.59}}, "Si_O_Si_bridges": 40, "oxygens_on_one_Si": 17, "O_O_bonds": 0}, "structure_from_the_learned_potentials": {"cell_angstrom": [10.5, 10.5, 29.0], "elements": "O Si O Si O O Si Si O Si O Si O O O O Si O O O O Si Si O O O Si O O O O O Si O O O O Si O O O O Si O O Si Si Si O O O Si O O Si O O O O O O Si Si O O O O O Si Si Si Si O Hf O O Hf O O O Hf Hf O O O Hf O Hf O Hf O O Hf O O O O Hf O O O O O Hf Hf O O Hf Hf O O Hf Hf O Hf O O Hf O O O O O O O O Hf O Hf O Hf O O O O O O Hf O O O Hf Hf Hf O Sn O O O O Ca O O O O O Sn O Sn Sn Ca O O O Sn Sn", "tags": "0011100001111100010101111001100101010111011010111111001101100000000000111122222221121211112122221211111121212222222221211112222111221212111121111111111111111111111111", "positions_angstrom": [[10.264, 2.8, 5.288], [2.263, 7.018, 6.833], [5.774, 6.255, 15.457], [5.47, 0.944, 14.518], [3.52, 9.054, 10.087], [3.798, 2.827, 8.078], [10.419, 5.594, 7.328], [8.931, 3.667, 5.797], [3.517, 6.931, 5.83], [9.556, 9.074, 13.851], [3.285, 1.169, 9.777], [3.571, 2.772, 9.718], [7.858, 4.038, 9.872], [5.2, 0.148, 10.943], [2.628, 7.058, 8.413], [5.298, 7.05, 7.654], [6.586, 6.3, 8.246], [8.102, 8.773, 13.181], [7.691, 7.498, 8.311], [9.46, 5.325, 15.08], [1.378, 5.684, 6.65], [1.172, 0.455, 12.459], [3.537, 0.007, 10.819], [9.345, 2.154, 9.725], [0.94, 0.093, 10.786], [4.754, 1.205, 6.136], [3.985, 2.627, 6.473], [6.867, 1.596, 9.416], [0.723, 2.029, 12.232], [5.816, 10.239, 8.107], [1.142, 0.468, 5.918], [5.704, 7.551, 12.156], [9.658, 3.0, 8.358], [2.85, 0.157, 12.28], [2.437, 2.69, 5.925], [4.735, 5.237, 12.96], [10.167, 6.987, 8.105], [7.611, 5.433, 10.628], [4.852, 3.269, 10.604], [6.842, 1.202, 15.311], [7.506, 3.908, 5.011], [1.259, 8.001, 10.399], [6.281, 0.126, 9.593], [3.308, 9.922, 7.228], [7.018, 3.951, 14.794], [5.055, 7.336, 6.066], [0.563, 9.442, 9.783], [9.056, 7.514, 9.159], [6.31, 5.956, 9.798], [7.397, 2.344, 11.867], [9.534, 8.958, 9.653], [4.366, 6.66, 12.203], [1.452, 8.335, 6.325], [1.031, 9.946, 8.325], [2.774, 7.636, 9.884], [2.247, 3.426, 10.408], [5.306, 8.948, 5.843], [3.512, 6.538, 10.818], [7.244, 5.107, 12.155], [5.923, 6.235, 5.201], [10.247, 4.506, 8.51], [1.723, 9.815, 6.903], [6.281, 4.722, 5.772], [6.855, 5.044, 7.261], [4.933, 3.802, 5.844], [8.547, 2.899, 7.18], [9.44, 5.187, 6.107], [0.447, 2.175, 7.773], [0.943, 2.064, 6.204], [4.836, 10.209, 6.801], [1.463, 3.455, 11.878], [7.872, 2.478, 10.331], [10.101, 5.897, 17.74], [9.245, 0.824, 19.653], [0.606, 6.378, 23.926], [0.601, 8.82, 23.987], [9.356, 2.432, 23.565], [2.352, 6.427, 21.967], [4.102, 6.377, 23.924], [2.353, 1.18, 21.983], [2.352, 7.673, 23.556], [5.997, 4.322, 16.59], [9.689, 0.12, 17.79], [9.353, 9.152, 22.174], [6.244, 8.022, 19.208], [5.855, 2.432, 23.565], [4.708, 9.371, 17.737], [5.946, 6.176, 19.897], [0.159, 9.664, 12.842], [2.264, 5.988, 19.704], [5.85, 6.431, 21.966], [4.131, 0.949, 15.443], [0.605, 5.015, 22.449], [2.353, 3.898, 22.168], [7.604, 8.82, 23.989], [0.604, 3.577, 23.984], [4.136, 5.389, 20.29], [9.353, 7.676, 23.558], [7.64, 5.187, 20.179], [9.45, 2.721, 19.284], [3.963, 4.066, 15.6], [1.722, 5.906, 15.156], [2.421, 2.643, 19.26], [9.324, 4.673, 19.132], [4.103, 10.267, 22.465], [0.532, 0.124, 20.297], [9.356, 6.428, 21.97], [3.679, 5.997, 14.909], [7.605, 10.268, 22.468], [5.855, 3.903, 22.17], [7.605, 1.135, 23.942], [2.354, 2.43, 23.565], [0.603, 10.267, 22.466], [9.357, 3.898, 22.166], [7.607, 5.014, 22.447], [0.607, 1.133, 23.942], [4.102, 8.818, 23.986], [0.637, 0.5, 16.235], [4.105, 1.132, 23.941], [1.05, 8.69, 16.372], [0.517, 5.119, 20.244], [8.809, 6.529, 10.465], [7.918, 4.127, 17.384], [5.855, 9.156, 22.178], [7.607, 3.577, 23.98], [5.854, 1.184, 21.983], [5.853, 7.674, 23.556], [9.528, 9.997, 15.171], [5.903, 10.032, 19.394], [1.825, 2.395, 16.278], [4.103, 5.014, 22.448], [2.352, 9.153, 22.174], [5.011, 3.096, 17.772], [9.354, 1.179, 21.984], [2.524, 5.21, 17.921], [7.602, 6.38, 23.92], [3.778, 7.531, 16.265], [2.342, 0.833, 19.813], [2.064, 0.183, 17.84], [2.379, 7.837, 19.122], [4.103, 3.575, 23.981], [7.983, 0.103, 16.511], [0.214, 6.704, 16.023], [5.734, 7.716, 17.008], [9.993, 7.558, 14.24], [8.793, 3.594, 15.638], [5.013, 2.203, 13.524], [5.575, 10.051, 13.714], [6.989, 0.614, 18.152], [7.241, 9.564, 10.356], [7.623, 6.358, 14.016], [2.605, 3.533, 13.097], [9.533, 1.856, 15.986], [4.114, 10.469, 20.249], [7.674, 10.269, 20.389], [3.258, 7.18, 13.28], [6.493, 9.354, 12.164], [5.766, 5.861, 17.926], [2.749, 8.812, 17.462], [3.077, 3.371, 17.536], [0.992, 6.725, 12.582], [0.558, 4.747, 11.974], [1.461, 0.766, 14.277], [7.289, 8.721, 16.37], [2.923, 2.258, 14.532], [5.821, 3.573, 12.345]]}, "structure_after_r2SCAN": {"cell_angstrom": [10.5, 10.5, 29.0], "elements": "O Si O Si O O Si Si O Si O Si O O O O Si O O O O Si Si O O O Si O O O O O Si O O O O Si O O O O Si O O Si Si Si O O O Si O O Si O O O O O O Si Si O O O O O Si Si Si Si O Hf O O Hf O O O Hf Hf O O O Hf O Hf O Hf O O Hf O O O O Hf O O O O O Hf Hf O O Hf Hf O O Hf Hf O Hf O O Hf O O O O O O O O Hf O Hf O Hf O O O O O O Hf O O O Hf Hf Hf O Sn O O O O Ca O O O O O Sn O Sn Sn Ca O O O Sn Sn", "tags": "0011100001111100010101111001100101010111011010111111001101100000000000111122222221121211112122221211111121212222222221211112222111221212111121111111111111111111111111", "positions_angstrom": [[10.264, 2.8, 5.288], [2.263, 7.018, 6.833], [5.532, 6.146, 15.33], [5.256, 0.863, 14.421], [3.509, 9.044, 10.115], [3.798, 2.827, 8.078], [10.419, 5.594, 7.328], [8.931, 3.667, 5.797], [3.517, 6.931, 5.83], [9.432, 9.045, 13.724], [3.274, 1.171, 9.764], [3.602, 2.774, 9.728], [7.828, 4.02, 9.875], [5.166, 0.161, 10.945], [2.628, 7.058, 8.413], [5.298, 7.05, 7.654], [6.586, 6.3, 8.246], [7.973, 8.787, 13.069], [7.691, 7.498, 8.311], [9.149, 5.276, 14.895], [1.378, 5.684, 6.65], [1.102, 0.416, 12.412], [3.492, 0.016, 10.815], [9.354, 2.17, 9.732], [0.956, 0.061, 10.746], [4.754, 1.205, 6.136], [3.985, 2.627, 6.473], [6.905, 1.544, 9.459], [0.67, 1.989, 12.156], [5.816, 10.239, 8.107], [1.142, 0.468, 5.918], [5.612, 7.475, 12.214], [9.658, 3.0, 8.358], [2.798, 0.149, 12.275], [2.437, 2.69, 5.925], [4.627, 5.152, 12.89], [10.167, 6.987, 8.105], [7.597, 5.415, 10.627], [4.876, 3.237, 10.634], [6.652, 1.155, 15.176], [7.506, 3.908, 5.011], [1.246, 7.973, 10.38], [6.267, 0.097, 9.597], [3.308, 9.922, 7.228], [6.695, 3.824, 14.511], [5.055, 7.336, 6.066], [0.551, 9.411, 9.762], [9.049, 7.502, 9.16], [6.31, 5.961, 9.795], [7.435, 2.33, 11.902], [9.518, 8.949, 9.662], [4.278, 6.564, 12.142], [1.452, 8.335, 6.325], [1.031, 9.946, 8.325], [2.769, 7.629, 9.877], [2.262, 3.422, 10.398], [5.306, 8.948, 5.843], [3.537, 6.483, 10.709], [7.213, 5.111, 12.146], [5.923, 6.235, 5.201], [10.247, 4.506, 8.51], [1.723, 9.815, 6.903], [6.281, 4.722, 5.772], [6.855, 5.044, 7.261], [4.933, 3.802, 5.844], [8.547, 2.899, 7.18], [9.44, 5.187, 6.107], [0.447, 2.175, 7.773], [0.943, 2.064, 6.204], [4.836, 10.209, 6.801], [1.37, 3.43, 11.793], [7.883, 2.469, 10.356], [9.778, 5.802, 17.575], [8.932, 0.734, 19.492], [0.279, 6.268, 23.731], [0.274, 8.71, 23.793], [9.028, 2.322, 23.37], [2.024, 6.317, 21.772], [3.774, 6.267, 23.73], [2.026, 1.07, 21.788], [2.025, 7.563, 23.362], [5.727, 4.222, 16.443], [9.423, 0.08, 17.61], [9.025, 9.042, 21.98], [5.933, 7.919, 19.026], [5.527, 2.322, 23.37], [4.438, 9.287, 17.534], [5.631, 6.072, 19.719], [0.065, 9.618, 12.745], [1.948, 5.925, 19.544], [5.522, 6.321, 21.772], [3.941, 0.908, 15.37], [0.278, 4.904, 22.254], [2.025, 3.788, 21.973], [7.276, 8.71, 23.795], [0.276, 3.466, 23.789], [3.812, 5.288, 20.093], [9.025, 7.566, 23.363], [7.319, 5.074, 19.983], [9.15, 2.625, 19.104], [3.736, 3.959, 15.479], [1.463, 5.815, 14.962], [2.116, 2.544, 19.124], [9.026, 4.576, 18.968], [3.776, 10.156, 22.271], [0.214, 0.017, 20.103], [9.028, 6.318, 21.776], [3.422, 5.876, 14.756], [7.277, 10.158, 22.273], [5.527, 3.792, 21.975], [7.277, 1.024, 23.748], [2.026, 2.32, 23.371], [0.276, 10.156, 22.271], [9.029, 3.788, 21.971], [7.279, 4.904, 22.252], [0.279, 1.023, 23.747], [3.774, 8.708, 23.791], [0.394, 0.513, 16.108], [3.777, 1.022, 23.746], [0.787, 8.536, 16.244], [0.203, 5.019, 20.062], [8.808, 6.509, 10.46], [7.635, 4.001, 17.122], [5.527, 9.046, 21.983], [7.279, 3.467, 23.785], [5.526, 1.074, 21.788], [5.525, 7.564, 23.362], [9.346, 9.972, 15.034], [5.596, 9.934, 19.218], [1.602, 2.354, 16.162], [3.775, 4.904, 22.254], [2.025, 9.043, 21.98], [4.752, 3.039, 17.677], [9.027, 1.069, 21.79], [2.193, 5.134, 17.755], [7.274, 6.27, 23.726], [3.519, 7.41, 16.114], [2.031, 0.727, 19.649], [1.804, 0.089, 17.665], [2.136, 7.76, 18.957], [3.775, 3.465, 23.787], [7.74, -0.021, 16.359], [-0.033, 6.594, 15.877], [5.474, 7.616, 16.848], [9.801, 7.514, 14.113], [8.494, 3.517, 15.359], [4.818, 2.08, 13.38], [5.384, 9.929, 13.69], [6.712, 0.486, 17.965], [7.141, 9.453, 10.332], [7.379, 6.491, 13.928], [2.401, 3.592, 13.103], [9.326, 1.854, 15.805], [3.794, 10.351, 20.058], [7.363, 10.153, 20.201], [3.091, 7.075, 13.139], [6.331, 9.304, 12.12], [5.478, 5.748, 17.758], [2.486, 8.718, 17.278], [2.82, 3.31, 17.451], [0.786, 6.632, 12.482], [0.398, 4.673, 11.798], [1.312, 0.712, 14.191], [7.049, 8.596, 16.171], [2.756, 2.225, 14.444], [5.847, 3.524, 12.439]]}, "run_times": ["melt and quench of 2 cells with the learned potential PET-MAD, 64 runs (166 atoms): 2,030 to 5,473 s each on 4 vCPUs (AMD EPYC, Intel Xeon).", "r²SCAN relaxation, 126 runs (166 atoms): 122 to 878 s each on 16 vCPUs (AMD EPYC, Intel Xeon).", "HSE06 single point, 4 runs (166 atoms): 543 to 712 s each on 16 vCPUs (AMD EPYC, Intel Xeon)."]}